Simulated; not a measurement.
{"formula": "AgHBr3", "space_group": "P-1", "property": "spin–orbit splittings at the band edges", "method": {"name": "r²SCAN with spin–orbit coupling", "program": "dft", "known_error": "In our tests on 11 semiconductors with no atom heavier than tellurium, r²SCAN's split-off energies were typically 5% under the measured ones (in Carrier and Wei, arXiv:cond-mat/0403409), while its gaps are usually too narrow, and its spin splittings have had only one test against measurement (Sakano et al., arXiv:1205.3005)."}, "notes": ["The bands, and so the gap, were made self-consistent with spin–orbit coupling, with no atom moved.", "The crystal has an inversion, which with time reversal keeps every level twofold, so no band's spins are split.", "Coordinates of k are in the reciprocal axes of the conventional cell.", "The remaining notes are on the crystal's structure and ground state.", "The gap of a halide in r²SCAN+rVV10 is typically 25 to 35% too narrow, by our tests."], "caution": "The crystal's structure or ground state is in some doubt; see the notes after the results.", "structure": {"cell": {"a": 4.154, "b": 5.026, "c": 12.325, "alpha": 73.7, "beta": 81.35, "gamma": 90.23}, "sites": [["Ag", "2i", 0.1178, 0.2195, 0.0447], ["H", "2i", 0.2244, 0.1923, 0.6717], ["Br", "2i", 0.0843, 0.6172, 0.5628], ["Br", "2i", 0.2943, 0.6713, 0.1156], ["Br", "2i", 0.3382, 0.9183, 0.723]], "relaxed_in": "r²SCAN+rVV10", "starting_structure": "a calculated one from the Alexandria database"}, "values": {"r²SCAN_gap_without_the_coupling_eV": 1.4, "r²SCAN_gap_with_the_coupling_eV": 1.37, "valence_top_at": "zone-boundary point k = (0, 0, 0.5)", "conduction_bottom_at": "zone-boundary point k = (0.5, 0, 0.5)", "valence_spin_splitting_meV": 0, "valence_spin_splitting_coefficient_α_eV_Å": 0, "conduction_spin_splitting_meV": 0, "conduction_spin_splitting_coefficient_α_eV_Å": 0}, "ground_state": {"method": "r²SCAN+rVV10", "program": "dft", "energy_above_hull_meV_per_atom": 41, "magnetic_order": "none"}, "notes_on_the_results": {"notes": ["Without the coupling, neither edge is a threefold level that lies clear of the other bands, so no split-off energy is given.", "The remaining notes are on the crystal's structure and ground state.", "The crystal's relaxation moved far from the starting structure."]}, "run_times": {"this_property": ["r²SCAN single point (10 atoms, 50 k-points): 11 s on 4 vCPUs (Intel Xeon).", "r²SCAN single point (10 atoms, 180 k-points): 12 s on 16 vCPUs (Intel Xeon).", "r²SCAN single point with band energies, 2 runs (10 atoms, 50 k-points): 8 s (bands at 75 k-points) and 19 s (bands at 156 k-points) on 16 vCPUs (Intel Xeon).", "r²SCAN+SOC single point with band energies (10 atoms, 50 k-points, with a search for the band edges over many further k-points): 19 s on 16 vCPUs (Intel Xeon).", "Together these used 16 vCPU-minutes."]}}